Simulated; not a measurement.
{"formula": "CsVO2(SO4)", "space_group": "Pbcm", "property": "orbital make-up of the electronic states", "method": {"name": "r²SCAN, with Löwdin's projections of the states", "program": "our DFT code", "known_error": "In our tests on 61 crystals, our DFT code and VASP agreed within 0.05 eV on a centre and 1 point on a share nine times in ten, but another choice of orbitals often changes a share by 10 to 60% of itself, and typically moves a centre by 0.1 eV, or by 0.3 for an early metal's d and 0.7 for a metal's p."}, "notes": ["Our DFT code projects the states on free atoms' orbitals, made orthogonal by Löwdin's method, and our own script averages over energy, so counts and shares are approximate.", "A shell's centre is the mean energy of the middle 80% of its filled states, over all its element's atoms, and its marks are the means around their 10% and 90% points. Its count includes its share of the bonds, so a formally empty shell has one too.", "What a shell has below the lowest energy that is counted, as in the 2s bands of N, O and F, is left out, so its count can be short.", "Energies are from the valence-band top, and states are counted down to −12 eV, or −17 for Cs 5p. A shell may have gaps between its marks, so its centre is a mean and needn't be a level. Weight in a distant band can pull a mark far out, and the centre too.", "The shares of the highest filled and the lowest empty state are means over any states that are degenerate with them. Those within 0.3 eV can differ, since a flatter band nearby can outweigh that state.", "The rest of the states lies in shells that aren't named, such as most elements' outer s, or in no orbital, as between the atoms. Most metals' empty p shells aren't projected on, so their neighbours' counts and shares take in part of that weight.", "The empty d shell of Cs isn't projected on, so the other atoms' shares take in part of that weight.", "These states are calculated without spin–orbit coupling, which would split Cs 5p.", "The remaining notes are on the crystal's structure and ground state.", "A measured crystal that otherwise matches it is reported with a distortion to a lower symmetry, which the calculated one lacks.", "In our tests on thirteen oxides of pentavalent V, the gap in r²SCAN was from 13% narrower than the measured one to 30% wider, and more often wider."], "values": {"filled_shells": {"Cs 5p": {"electrons_per_atom": 6.0, "centre_eV": -5.4, "lower_mark_eV": -5.9, "upper_mark_eV": -4.3}, "V 3d": {"electrons_per_atom": 2.9, "centre_eV": -3.38, "lower_mark_eV": -5.4, "upper_mark_eV": -1.6}, "S 3p": {"electrons_per_atom": 1.2, "centre_eV": -5.84, "lower_mark_eV": -7.3, "upper_mark_eV": -2.9}, "O 2p": {"electrons_per_atom": 4.8, "centre_eV": -2.53, "lower_mark_eV": -6.1, "upper_mark_eV": -0.4}}, "shares_within_0.3_eV_of_the_valence_band_top_percent": {"O 2p": 98, "V 3d": 1, "the rest": 2}, "shares_within_0.3_eV_of_the_conduction_band_bottom_percent": {"V 3d": 84, "O 2p": 14, "the rest": 2}, "shares_of_the_highest_filled_state_percent": {"O 2p": 99, "the rest": 1}, "shares_of_the_lowest_empty_state_percent": {"V 3d": 87, "O 2p": 12, "the rest": 1}}, "structure": {"cell": {"a": 5.128, "b": 17.496, "c": 6.567}, "sites": [["Cs", "4d", 0.0369, 0.0892, 0.25], ["V", "4c", 0.5524, 0.25, 0], ["S", "4d", 0.4343, 0.9044, 0.25], ["O", "4c", 0.8606, 0.25, 0], ["O", "4d", 0.1533, 0.9128, 0.25], ["O", "4d", 0.421, 0.475, 0.25], ["O", "4d", 0.4325, 0.2279, 0.25], ["O", "8e", 0.4827, 0.1424, 0.5646]], "relaxed_in": "r²SCAN", "starting_structure": "a measured one from the Crystallography Open Database"}, "ground_state": {"method": "r²SCAN", "program": "our DFT code", "energy_above_hull_meV_per_atom": 0, "magnetic_order": "none"}, "notes_on_the_results": {"notes": ["The highest energy at which Cs 5p holds most of the states is −4.67 eV, and the next band begins 0.10 eV above that.", "The remaining notes are on the crystal's structure and ground state.", "The crystal's relaxation began in space group Pbca with 72 atoms in the primitive cell, and ended within 0.03 Å of the higher symmetry of space group Pbcm."]}, "run_times": {"this_property": ["Our DFT code, r²SCAN single point with density of states (36 atoms, 60 k-points, 396-point k-mesh for the density of states): 51 s on 16 vCPUs (AMD EPYC)."]}}